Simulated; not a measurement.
{"formula": "InS2BrO8", "space_group": "C2/m", "property": "effective masses", "method": {"name": "r²SCAN without spin–orbit coupling or phonons, as the bare bands' conductivity masses, averaged over each edge's carriers at 300 K", "program": "Our DFT code and BoltzTraP2 26.3.1", "known_error": "We have no test on bands as narrow as its holes', whose masses depend strongly on the functional, and whose real carriers often hop as small polarons, while in our tests the electrons' masses of 12 semiconductors were 8% off HSE06's."}, "notes": ["A carrier's mass is the harmonic mean over directions.", "The distance to the next band is the least at one k-point, among the states within 0.1 eV of the edge.", "Values are capped at 50 mₑ. A heavier mass is only rough, and the interpolation's noise can make it far too light.", "Coordinates of k are in the reciprocal axes of the conventional cell.", "The remaining notes are on the crystal's structure and ground state.", "The gap in r²SCAN is typically 20 to 30% too narrow, by our tests."], "caution": "Some of these results are doubtful; see the notes after them.", "structure": {"cell": {"a": 9.148, "b": 5.358, "c": 8.314, "beta": 104.87}, "sites": [["In", "2a", 0, 0, 0], ["S", "4i", 0.2996, 0, 0.7918], ["Br", "2c", 0, 0, 0.5], ["O", "4i", 0.1881, 0, 0.8905], ["O", "4i", 0.2289, 0, 0.6092], ["O", "8j", 0.1042, 0.2761, 0.1727]], "relaxed_in": "r²SCAN", "starting_structure": "a calculated one from the Alexandria database"}, "values": {"electron_mass_mₑ": 0.84, "electron_masses_by_direction_mₑ": {"along [101]": 0.39, "along b": 1.0, "at 6° from [10−1]": "over 50"}, "electron_density_of_states_mass_mₑ": 2.8, "effective_density_of_conduction_states_at_300_K_per_cm3": 1.2e+20, "conduction_bottom_at": "near k = (0.27, 0, 0.22)", "distance_to_the_next_conduction_band_eV": 1.45, "hole_mass_mₑ": 3.7, "hole_masses_by_direction_mₑ": {"at 3° from [101]": 1.7, "along b": 5.0, "at 3° from [10−1]": "over 50"}, "hole_density_of_states_mass_mₑ": 6.7, "effective_density_of_valence_states_at_300_K_per_cm3": 4.4e+20, "valence_top_at": "zone-boundary point k = (0, 0, 0.5)", "distance_to_the_next_valence_band_eV": 0.4}, "ground_state": {"method": "r²SCAN", "program": "our DFT code", "energy_above_hull_meV_per_atom": 48, "magnetic_order": "none"}, "repeats": [{"of": "a calculation of effective masses", "report": ["Carrier masses, on the structure that our DFT code relaxed, by BoltzTraP2 on VASP's bands in r²SCAN without spin–orbit coupling, whose gap is 2.77 eV. They are averaged over the carriers in all of a band edge's valleys at 300 K, with one relaxation time. Below, k is in the reciprocal axes of the conventional cell.", "Electrons, whose edge lies at a point near k = (0.24, 0, 0.24): 0.39 mₑ along [101], 1.03 along b and 84 at 6° from [10−1], with a harmonic mean of 0.84. Their density-of-states mass, with all bands and valleys, is 2.87 mₑ. At the edge's own wavevector, the next band lies 1.74 eV higher. Among the states within 0.1 eV of the edge, that vertical distance falls to about 1.45 eV.", "Holes, whose edge lies at the zone-boundary point k = (0, 0, 0.5): 1.68 mₑ at 3° from [101], 5.02 along b and 81 at 3° from [10−1], with a harmonic mean of 3.71. Their density-of-states mass, with all bands and valleys, is 6.74 mₑ. At the edge's own wavevector, the next band lies 0.71 eV lower. Among the states within 0.1 eV of the edge, that vertical distance falls to about 0.41 eV.", "A mass over 50 mₑ is only rough, and the interpolation's noise can make it far too light.", "Each run chooses its own uniform k-mesh, which here has 288 points, so part of any difference from another run may be the mesh's."], "run_times": {"this_calculation": ["BoltzTraP2, band interpolation and Boltzmann transport (12 atoms, 2 bands, 609 irreducible k-points): 5 s on 4 vCPUs (AMD EPYC)."]}}], "notes_on_the_results": {"notes": ["The conduction band comes within 0.02 eV of its bottom at the zone-boundary point k = (0, 0, 0.5) too.", "Electrons, whose edge lies at a point near k = (0.27, 0, 0.22): 0.39 mₑ along [101], 1.03 along b and 79 at 6° from [10−1], with a harmonic mean of 0.84. Their band comes within 0.02 eV of that edge at the zone-boundary point k = (0, 0, 0.5), where the gap counts as direct. Their density-of-states mass, with all bands and valleys, is 2.84 mₑ. At the edge's own wavevector, the next band lies 1.75 eV higher. Among the states within 0.1 eV of the edge, that vertical distance falls to about 1.45 eV.", "Holes, whose edge lies at the zone-boundary point k = (0, 0, 0.5): 1.67 mₑ at 3° from [101], 5.01 along b and 81 at 3° from [10−1], with a harmonic mean of 3.70. Their density-of-states mass, with all bands and valleys, is 6.71 mₑ. At the edge's own wavevector, the next band lies 0.70 eV lower. Among the states within 0.1 eV of the edge, that vertical distance falls to about 0.40 eV.", "HSE06 puts the conduction bottom near k = (0.22, 0, 0.28), so the electrons' masses may differ from these.", "HSE06 puts the valence top near k = (0.22, 0, 0.28), so the holes' masses may differ from these."]}, "run_times": {"this_property": ["Our DFT code, r²SCAN single point with band energies, 5 runs (12 atoms, 63 k-points): from 6 s (bands at 85 k-points) to 26 s (bands at 320 k-points) on 16 vCPUs (Intel Xeon), summing to 72 s.", "Our DFT code, r²SCAN single point with band energies (12 atoms, 63 k-points, bands at 1 k-point): 8 s on 4 vCPUs (Intel Xeon).", "BoltzTraP2, band interpolation and Boltzmann transport (12 atoms, 3 bands, 605 irreducible k-points): 6 s on 4 vCPUs (AMD EPYC).", "Together these used 20 vCPU-minutes."]}}